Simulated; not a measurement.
{"formula": "NiCuAl", "space_group": "Cmcm", "property": "plasma frequency and Fermi velocity", "method": {"name": "r²SCAN", "program": "The DFT code and BoltzTraP2 26.3.1", "known_error": "In our tests on 28 metals, its plasma frequencies missed the measured ones by 13% in the median and were mostly too high, most of all in the magnets Fe and FeSn, at 1.7 and 2.6 times the measured."}, "notes": ["BoltzTraP2 interpolated the bands from 1197 irreducible k-points. The sums over the Fermi surface are at 300 K, without spin–orbit coupling. The plasma frequency is Drude's, unscreened. All electrons are taken to have one mean free path λ, which isn't calculated. Correlations that make electrons heavier are left out."], "caution": "The crystal's structure or ground state is in some doubt; see the notes after the results.", "structure": {"cell": {"a": 3.075, "b": 11.824, "c": 3.853}, "sites": [["Ni", "4c", 0, 0.0771, 0.25], ["Cu", "4c", 0, 0.7473, 0.25], ["Al", "4c", 0, 0.4135, 0.25]], "relaxed_in": "r²SCAN", "starting_structure": "a calculated one from the Alexandria database"}, "values": {"plasma_frequency_eV": 6.04, "rms_fermi_velocity_1e5_m_per_s": 7.85, "resistivity_times_mean_free_path_1e-16_ohm_m2": 10.9, "lowest_plasma_frequency_eV": 4.97, "highest_plasma_frequency_eV": 7.19, "resistivity_times_mean_free_path_along_best_axis_1e-16_ohm_m2": 7.8, "resistivity_times_mean_free_path_along_worst_axis_1e-16_ohm_m2": 15.1}, "ground_state": {"method": "r²SCAN", "program": "dft", "energy_above_hull_meV_per_atom": 37, "magnetic_order": "none"}, "notes_on_the_results": {"notes": ["The plasma frequency is 7.19 eV along a, 5.74 along c and 4.97 along b, with a root mean square of 6.04. On their own k-mesh, these sums have 0.26 states per eV and atom at the Fermi level.", "The resistivity times λ is 7.80 × 10⁻¹⁶ Ω m² along a, 12.3 along c and 15.1 along b, with a harmonic mean of 10.9.", "The remaining notes are on the crystal's structure and ground state.", "The crystal's relaxation moved far from the starting structure."]}, "run_times": {"this_property": ["r²SCAN single point with band energies, 5 runs (6 atoms, 640 k-points): from 11 s (bands at 484 k-points) to 26 s (bands at 320 k-points) on 4 vCPUs (Intel Xeon), summing to 90 s.", "BoltzTraP2, band interpolation and Boltzmann transport, 3 runs (6 atoms, 4 bands): from 11 s (186 irreducible k-points) to 19 s (1,197 irreducible k-points) on 4 vCPUs (Intel Xeon), summing to 41 s.", "Together these used 8.7 vCPU-minutes."]}}